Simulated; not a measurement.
{"formula": "MnFeAl2", "space_group": "I4/mmm", "property": "relaxed structure and formation energy", "method": {"name": "r²SCAN", "program": "dft", "known_error": "On magnetic metals in our tests, it missed measured formation enthalpies by 0.08 eV per atom and volumes by 2% on average. Its competing phases and elements may have used any of our builds. Put on one zero, their energies agreed within 0.13 meV per atom in nine of ten, but about one magnetic run in fifty ended in another state."}, "notes": ["A learned potential took the relaxation's first steps, and DFT finished it. No distortion of lower symmetry was looked for, except any that an order of spins or orbitals brings, so the crystal may be unstable against one.", "In our tests the cohesive energies of 22 transition metals missed by 0.4 eV per atom on average, and a compound carries its elements' errors in proportion.", "The states at the Fermi level are averaged over about 0.1 eV.", "The formation energy is relative to antiferromagnetic δ-Mn (lower in r²SCAN than its usual form), ferromagnetic bcc Fe and fcc Al.", "r²SCAN puts the magnetic metals Cr, Fe and Co too low in energy beside many of their compounds, so one that has been made can seem unstable, most of all where that element is among its competing phases. In our tests, the formation energies of CoSb, Co₂P, Zr₂Co, HfCo₂, FeGe, FeSi and Cr₃Si lay about 0.1 to 0.2 eV per atom above measured ones, but those of Pt's alloys with Cr or Fe (CrPt₃, FePt, FePt₃ and Fe₃Pt) lay about as far below.", "r²SCAN can give a metal moments that are too large, or that the real one lacks, and can choose the wrong order."], "structure": {"cell": {"a": 3.808, "c": 7.377}, "sites": [["Mn", "2a", 0, 0, 0], ["Fe", "2b", 0, 0, 0.5], ["Al", "4d", 0, 0.5, 0.25]], "relaxed_in": "r²SCAN", "before_relaxation": {"source": "a calculated one from the Alexandria database", "space_group": "I4/mmm", "cell": {"a": 3.861, "c": 6.853}, "sites": [["Mn", "2a", 0, 0, 0], ["Fe", "2b", 0, 0, 0.5], ["Al", "4d", 0, 0.5, 0.25]]}}, "values": {"formation_energy_eV_per_atom": -0.291, "energy_above_hull_meV_per_atom": 0, "cohesive_energy_eV_per_atom": 4.06, "band_gap_eV": 0.0, "states_at_fermi_level_per_eV_per_atom": 0.47, "unenhanced_sommerfeld_coefficient_mJ_per_K2_per_mol_of_atoms": 1.11, "density_g_per_cm3": 5.11, "volume_Å3_per_atom": 13.37, "magnetic_order": "antiferromagnetic", "kind_of_order_is_decided_in_this_method": true, "net_moment_μB_per_formula_unit": 0.0, "dimensions_of_bonding": 3, "is_polar": false, "nearest_neighbours_Å": {"Fe–Al": 2.65, "Mn–Al": 2.65}, "neighbours": {"Mn": "8 Al at 2.65 Å and 4 Fe at 2.69 Å [cuboctahedron]", "Fe": "8 Al at 2.65 Å and 4 Mn at 2.69 Å [cuboctahedron]", "Al": "4 Mn at 2.65 Å, 4 Fe at 2.65 Å and 4 Al at 2.69 Å [cuboctahedron]"}, "shortest_distances_of_other_pairs_Å": {"Mn–Mn": 3.81, "Fe–Fe": 3.81}, "lowest_mixture_of_other_formulas": [{"formula": "MnFe5Al6", "space_group": "Cmmm", "share_of_atoms": 0.6, "formation_energy_eV_per_atom": -0.268, "structure_is_from": "Alexandria"}, {"formula": "MnAl", "space_group": "P4/mmm", "share_of_atoms": 0.4, "formation_energy_eV_per_atom": -0.324, "structure_is_from": "the Materials Project"}], "energy_above_that_mixture_meV_per_atom": -1}, "measured": ["Measured on MnAl2Fe (alloy, Pm-3m): saturation moment per atom 0.44 μB (2 K, SQUID).", "Measured on MnAl2Fe (alloy, Pm-3m): saturation moment per atom 0.4725 μB (5 K, vibrating sample magnetometry)."], "notes_on_the_results": {"notes": ["The hull is built from a list of measured and predicted phases of these elements, in the same method. Most of those were relaxed by a learned potential and then loosely by DFT, which in a few left the potential's cell as it was. Where a further search of such a phase's structure and magnetic order ended lower and lowers the hull, that result counts.", "Another structure of this formula, one built by analogy with a form of MnNiAl₂, in space group Pmmm, lies 30 meV per atom above the crystal.", "The relaxed crystal is itself among the listed phases, one from our own calculations."]}, "run_times": {"relaxation_and_ground_state": ["The learned potential PET-OMat, first guess at the structure, which DFT may not use (4 atoms): 8 s on 4 vCPUs (AMD EPYC).", "r²SCAN single point, 16 runs (spin-polarised): from 7 s (4 atoms, 200 k-points) to 15 s (8 atoms, 810 k-points) on 4 vCPUs (AMD EPYC), summing to 2.5 min.", "r²SCAN single point, 4 runs (spin-polarised, light settings): from 6 s (16 atoms, 216 k-points) to 9 s (8 atoms, 500 k-points) on 16 vCPUs (AMD EPYC), summing to 31 s.", "r²SCAN relaxation, 2 runs (4 atoms, 800 k-points, spin-polarised): 9 s (2 steps) and 18 s (9 steps) on 4 vCPUs (AMD EPYC).", "r²SCAN relaxation, 4 runs (spin-polarised): from 7 s (8 atoms, 384 k-points, 5 steps) to 21 s (4 atoms, 3,888 k-points, 7 steps) on 16 vCPUs (AMD EPYC), summing to 52 s.", "r²SCAN single point (4 atoms, 800 k-points, spin-polarised, light settings): 10 s on 4 vCPUs (AMD EPYC).", "r²SCAN single point with band energies (8 atoms, 810 k-points, bands at 205 k-points, spin-polarised): 10 s on 16 vCPUs (AMD EPYC).", "Together these used 38 vCPU-minutes."]}}